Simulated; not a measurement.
{"formula": "FeNi3", "space_group": "Cmmm", "property": "optical response and colour of a metal", "method": {"name": "r²SCAN", "program": "dft", "known_error": "In our tests on 21 metals, its reflectance near 633 nm missed the measured one by 4 percentage points in the median, but by 19 to 28 in copper, TiN and AuAl₂, and in an earlier test by 38 in VN."}, "notes": ["The spectrum is that of independent particles, without local fields or spin–orbit coupling. The free electrons' damping isn't calculated, but taken as 0.1 eV. The transitions between bands are smeared by 0.1 eV, and their lifetimes, which would smooth peaks and dips, are left out.", "A reflectance is a flat surface's at normal incidence, and the colour is that of its mirror reflection in daylight. They and ε are means over polarisations. The film is free-standing and has that mean ε, and the sunlight is AM1.5G. The sphere is far smaller than the wavelength, and a value for a range is a mean over photon energy.", "These are the figures of the magnetic order that is given, and can change much with that order. The plasma energy and colour can be far off if the moments are false.", "The lowest plasmon is taken as the first energy at which ε₁ rises through zero with an ε₂ under 2, or under 5 if that zero is sharp. The strongest peak of energy loss can lie far higher. Over 8 eV ε₁ often grazes zero, so the plasmon can be many eV wide, and another zero could have counted. Its energy hasn't been tested against measurement.", "The remaining notes are on the crystal's structure and ground state.", "r²SCAN puts the magnetic metals Cr, Fe and Co too low in energy beside many of their compounds, so one that has been made can seem unstable, most of all where that element is among its competing phases.", "r²SCAN can give a metal moments that are too large, or that the real one lacks, and can choose the wrong order."], "structure": {"cell": {"a": 4.948, "b": 7.051, "c": 2.491}, "sites": [["Fe", "2a", 0, 0, 0], ["Ni", "2b", 0.5, 0, 0], ["Ni", "4f", 0.25, 0.25, 0.5]], "relaxed_in": "r²SCAN", "starting_structure": "a calculated one from the Alexandria database"}, "values": {"unscreened_plasma_energy_of_free_electrons_eV": 6.91, "least_unscreened_plasma_energy_over_polarisations_eV": 6.6, "polarisation_of_plasmon_and_onset": "along c", "lowest_plasmon_eV": 11.68, "interband_onset_eV": null, "reflectance_percent": {"450 nm": 61, "550 nm": 63, "633 nm": 67, "650 nm": 67}, "permittivity_at_633_nm": {"ε1": -11, "ε2": 25}, "interband_ε2": {"0.5 eV": 33, "0.75 eV": 25, "1 eV": 23, "1.25 eV": 30, "1.5 eV": 30, "2 eV": 23, "3 eV": 16, "5 eV": 4.9}, "plasmonic_quality_−ε1/ε2_at_633_nm": 0.45, "colour_CIELAB": {"L*": 84, "a*": 2, "b*": 3, "C*": 3}, "sunlight_absorbed_by_an_opaque_piece_percent": 31, "daylight_through_a_10_nm_film_percent": 20, "width_of_hyperbolic_range_eV": 0.0, "absorption_of_a_small_sphere_in_water_um2_per_um3": {"400 to 700 nm": 13, "700 to 1350 nm": 4.2}, "mean_interband_ε2_from_800_to_2500_nm": 27}, "ground_state": {"method": "r²SCAN", "program": "dft", "energy_above_hull_meV_per_atom": 70, "magnetic_order": "ferromagnetic"}, "notes_on_the_results": {"notes": ["The free electrons' plasma energy is 6.91 eV (6.6 along a, 6.7 along b and 7.4 along c). The plasmon is given for light polarised along c, where the crystal conducts best. With the transitions between bands, the lowest plasmon lies at 11.68 eV, where that polarisation's ε₁ rises through zero and ε₂, with the free electrons' part, is 1.8.", "Up to 8 eV, the mean ε₂ of the transitions between bands has local peaks of 31 at 1.4 eV and 5.2 at 7.0 eV. For light polarised along c, the ε₂ of the transitions between bands is already over 1 at 0.3 eV, the lowest energy that is looked at, so no onset is given. A clear window, in which it stays under 1 just above the plasmon, is looked for only where the plasmon lies under 5 eV.", "At 633 nm, depending on the polarisation, it reflects 66% along a, 66% along b and 69% along c, a contrast of 3 points.", "The absorption of a small sphere of it in water has no strong, clear peak between 0.5 and 5 eV, but rises to 105 μm² per μm³ by 5 eV. The sphere's plasmon needs ε₁ near −3.5 and a small ε₂.", "From 6.69 eV to 6.91 eV, ε₁ is negative for one polarisation and positive for another. But to count as hyperbolic it has to be larger in size than ε₂ in both, and no such range is 0.05 eV wide. Within that stretch it comes nearest at 6.80 eV, where ε is −0.36 + 4.4i along a, 0.50 + 4.4i along b and −0.83 + 4.1i along c.", "The remaining notes are on the crystal's structure and ground state.", "The crystal lies 70 meV per atom above another structure of this formula, a measured one (COD 9013941) in space group Pm-3m."]}, "run_times": {"this_property": ["r²SCAN single point with independent-particle optics (4 atoms, 4,800 k-points, 36 empty bands, spin-polarised): 8.1 min on 16 vCPUs (AMD EPYC)."]}}